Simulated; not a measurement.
{"formula": "LaNbRuGe2", "space_group": "I-4m2", "property": "plasma frequency and Fermi velocity", "method": {"name": "r²SCAN", "program": "The DFT code and BoltzTraP2 26.3.1", "known_error": "In our tests on 28 metals, its plasma frequencies missed the measured ones by 13% in the median and were mostly too high, most of all in the magnets Fe and FeSn, at 1.7 and 2.6 times the measured."}, "notes": ["BoltzTraP2 interpolated the bands from 187 irreducible k-points. The sums over the Fermi surface are at 300 K, without spin–orbit coupling. The plasma frequency is Drude's, unscreened. All electrons are taken to have one mean free path λ, which isn't calculated. Correlations that make electrons heavier are left out."], "structure": {"cell": {"a": 4.14, "c": 11.536}, "sites": [["La", "2a", 0, 0, 0], ["Nb", "2c", 0, 0.5, 0.25], ["Ru", "2d", 0, 0.5, 0.75], ["Ge", "4e", 0, 0, 0.3842]], "relaxed_in": "r²SCAN", "starting_structure": "a calculated one from the Alexandria database"}, "values": {"plasma_frequency_eV": 2.88, "rms_fermi_velocity_1e5_m_per_s": 3.04, "resistivity_times_mean_free_path_1e-16_ohm_m2": 19.6, "lowest_plasma_frequency_eV": 2.75, "highest_plasma_frequency_eV": 2.95, "resistivity_times_mean_free_path_along_best_axis_1e-16_ohm_m2": 19.0, "resistivity_times_mean_free_path_along_worst_axis_1e-16_ohm_m2": 20.7}, "ground_state": {"method": "r²SCAN", "program": "dft", "energy_above_hull_meV_per_atom": 103, "magnetic_order": "none"}, "notes_on_the_results": {"notes": ["The plasma frequency is 2.95 eV in the ab plane and 2.75 along c, with a root mean square of 2.88. On their own k-mesh, these sums have 0.68 states per eV and atom at the Fermi level.", "The resistivity times λ is 19.0 × 10⁻¹⁶ Ω m² in the ab plane and 20.7 along c, with a harmonic mean of 19.6."]}, "run_times": {"this_property": ["r²SCAN single point with band energies, 3 runs (5 atoms, 512 k-points): from 12 s (bands at 87 k-points) to 24 s (bands at 320 k-points) on 4 vCPUs (AMD EPYC), summing to 52 s.", "BoltzTraP2, band interpolation and Boltzmann transport, 2 runs (5 atoms): 4 s (3 bands, 87 irreducible k-points) and 4 s (4 bands, 187 irreducible k-points) on 4 vCPUs (AMD EPYC).", "Together these used 4.0 vCPU-minutes."]}}